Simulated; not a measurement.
{"formula": "Ba2ZnTeSe5", "space_group": "Cmc2_1", "property": "band gap", "method": {"name": "HSE06, without phonons or spin–orbit coupling, but for the values that name the coupling", "program": "dft", "known_error": "In our tests on 27 semiconductors to which it gave under 1 eV, HSE06 missed the measured gap by 0.2 eV on average."}, "notes": ["HSE06's band edges were sought on its k-mesh, at points where the ground state's bands lie at or near their edges, and where its own levels pointed to a narrower gap. So a place that symmetry doesn't fix is usually taken from those bands, and is only rough.", "The change that spin–orbit coupling makes to the gap is from HSE06 made self-consistent with it.", "In our tests on 16 gaps under 4 eV, HSE06 with the coupling was 0.2 eV narrower than measured on average, and it can be 1 eV narrower in an ionic crystal.", "Coordinates of k are in the reciprocal axes of the conventional cell.", "The remaining notes are on the crystal's structure and ground state.", "The ground state's two gaps alone don't show whether spin–orbit coupling has inverted the bands."], "values": {"band_gap_eV": 0.8, "gap_type": "indirect, but nearly direct", "valence_top_at": "near k = (0.29, 1, 0)", "conduction_bottom_at": "zone-boundary point k = (0, 1, 0)", "least_direct_gap_eV": 0.82, "least_direct_gap_at": "Γ", "band_gap_with_spin_orbit_eV": 0.68, "least_direct_gap_with_spin_orbit_eV": 0.7}, "structure": {"cell": {"a": 4.24, "b": 18.954, "c": 12.879}, "sites": [["Ba", "4a", 0, 0.1035, 0], ["Ba", "4a", 0, 0.124, 0.3832], ["Zn", "4a", 0, 0.4386, 0.2388], ["Te", "4a", 0, 0.2163, 0.6692], ["Se", "4a", 0, 0.0591, 0.6394], ["Se", "4a", 0, 0.2759, 0.0237], ["Se", "4a", 0, 0.303, 0.3167], ["Se", "4a", 0, 0.355, 0.6891], ["Se", "4a", 0, 0.5003, 0.4005]], "relaxed_in": "r²SCAN+rVV10", "starting_structure": "a calculated one from the Alexandria database"}, "ground_state": {"method": "r²SCAN+rVV10", "program": "dft", "energy_above_hull_meV_per_atom": 38, "band_gap_eV": 0.45, "band_gap_with_spin_orbit_eV": 0.35, "magnetic_order": "none"}, "run_times": {"this_property": ["HSE06 single point with band energies (18 atoms, 60 k-points, bands at 4 k-points): 63 s on 32 vCPUs (AMD EPYC).", "HSE06 single point with band energies, 2 runs (18 atoms, bands at 5 k-points): 43 s (10 k-points) and 52 s (20 k-points) on 16 vCPUs (AMD EPYC).", "HSE06+SOC single point with band energies (18 atoms, 20 k-points, bands at 2 k-points): 4.7 min on 32 vCPUs (AMD EPYC).", "Together these used 3.5 vCPU-hours."]}}